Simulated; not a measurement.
{"series": "A film of a polar (Pca2₁) fluorite-type crystal (001), 8 cation planes thick, at the polar bulk's lattice, between Co-ended CoSi₂(001) electrodes", "what_changes": "the film", "about": "These values are gathered from the members' own records, and the series may have further members that aren't given here. A pair of members is compared in the methods that have both. The methods disagree on it if two put it in opposite orders, each by more than any stated margin, and it's otherwise too close to tell if one is within that margin. Signs are counted likewise. A percentage is null where the mean size is within the margin. Agreement between methods doesn't show that they're right.", "quantities": [{"quantity": "the electron barrier at the top electrode, with the polarisation pointing towards it, with HSE06's band edges, in eV", "methods_and_checks": ["Each is a shorted, periodic stack at 0 K, relaxed in r²SCAN+rVV10 in VASP from one domain, with interfaces that the learned potential PET-MAD proposed. The other methods are single points on that structure. The electrodes are strained onto the film, by amounts and in cells that can differ between members. An alloy is one ordered arrangement. A stack with an electrode of pure Fe, Co or Ni has collinear spin, and any other has no spin, even if it's magnetic. A barrier is the distance from the Fermi level to the film's band edge, extrapolated to its outermost cations along the straight line of the electrostatic potential at its middle's atoms, whose slope is the field. In a polar (001) fluorite that line is fitted with a tail from each face, which falls to 31% a plane, so its field is the one that the middle would have without the faces' distortions. The values with HSE06's edges are r²SCAN+rVV10's, moved by HSE06's shift of the edge in the film's bulk, so for one bulk their changes are r²SCAN+rVV10's own. These ideal interfaces miss our marks against measured ones, which are rough, oxidised and full of defects. Our 52 barriers with HSE06's edges are a mean of 0.6 eV (28%) off, counting three that we couldn't calculate as wholly wrong, and their changes between electrodes 0.47 eV (94%), with 71% of signs right. In GaN the Fermi level always came out too near the valence band, by up to 1.2 eV. In our own tests, HSE06 in the whole stack differed from its edges alone by a mean of 0.15 eV, and by up to 0.7 (25%). An electrode twice as thick moved two stacks' barriers by up to 0.07 eV (3%), and Quantum ESPRESSO matched VASP's PBEsol barriers to a mean of 0.01 eV (under 1%). Faces of nearly the same energy can have very different barriers, and the search can miss a lower one. Between HfO₂, Hf₀.₅Zr₀.₅O₂ and ZrO₂ on one electrode, beyond the usual shift between those films, 30% of the barriers differed by over 0.25 eV (14% of their mean), and the worst by 2.5 eV, which can reverse the change on switching. So such a difference may come from the face that was found, and not from the film or electrode."], "members": [{"member": "HfO₂", "note": "Its cell has 26 Å², with an electrode strained by up to 6%.", "HSE06's edges on r²SCAN+rVV10's line-up": 3.84}, {"member": "Hf₀.₅Zr₀.₅O₂", "note": "Its cell has 26 Å², with an electrode strained by up to 5%. The film is reconstructed at the face that the polarisation points towards, which can move a barrier by several tenths of an eV.", "HSE06's edges on r²SCAN+rVV10's line-up": 3.44}, {"member": "ZrO₂", "note": "Its cell has 27 Å², with an electrode strained by up to 5%. The film is reconstructed at the face that the polarisation points towards, which can move a barrier by several tenths of an eV.", "HSE06's edges on r²SCAN+rVV10's line-up": 3.23}]}, {"quantity": "the electron barrier at the top electrode, with the polarisation pointing towards it, in eV", "methods_and_checks": ["Each is a shorted, periodic stack at 0 K, relaxed in r²SCAN+rVV10 in VASP from one domain, with interfaces that the learned potential PET-MAD proposed. The other methods are single points on that structure. The electrodes are strained onto the film, by amounts and in cells that can differ between members. An alloy is one ordered arrangement. A stack with an electrode of pure Fe, Co or Ni has collinear spin, and any other has no spin, even if it's magnetic. A barrier is the distance from the Fermi level to the film's band edge, extrapolated to its outermost cations along the straight line of the electrostatic potential at its middle's atoms, whose slope is the field. In a polar (001) fluorite that line is fitted with a tail from each face, which falls to 31% a plane, so its field is the one that the middle would have without the faces' distortions. These ideal interfaces miss our marks against measured ones, which are rough, oxidised and full of defects. Our 52 barriers with HSE06's edges are a mean of 0.6 eV (28%) off, counting three that we couldn't calculate as wholly wrong, and their changes between electrodes 0.47 eV (94%), with 71% of signs right. In GaN the Fermi level always came out too near the valence band, by up to 1.2 eV. In our own tests, HSE06 in the whole stack differed from its edges alone by a mean of 0.15 eV, and by up to 0.7 (25%). An electrode twice as thick moved two stacks' barriers by up to 0.07 eV (3%), and Quantum ESPRESSO matched VASP's PBEsol barriers to a mean of 0.01 eV (under 1%). Faces of nearly the same energy can have very different barriers, and the search can miss a lower one. Between HfO₂, Hf₀.₅Zr₀.₅O₂ and ZrO₂ on one electrode, beyond the usual shift between those films, 30% of the barriers differed by over 0.25 eV (14% of their mean), and the worst by 2.5 eV, which can reverse the change on switching. So such a difference may come from the face that was found, and not from the film or electrode."], "members": [{"member": "HfO₂", "note": "Its cell has 26 Å², with an electrode strained by up to 6%.", "r²SCAN+rVV10": 3.42, "PBEsol": 3.07, "LDA": 2.99, "RPBE": 3.23}, {"member": "Hf₀.₅Zr₀.₅O₂", "note": "Its cell has 26 Å², with an electrode strained by up to 5%. The film is reconstructed at the face that the polarisation points towards, which can move a barrier by several tenths of an eV.", "r²SCAN+rVV10": 3.02, "PBEsol": 2.7, "LDA": 2.65, "RPBE": 2.76}, {"member": "ZrO₂", "note": "Its cell has 27 Å², with an electrode strained by up to 5%. The film is reconstructed at the face that the polarisation points towards, which can move a barrier by several tenths of an eV.", "r²SCAN+rVV10": 2.82, "PBEsol": 2.52, "LDA": 2.49, "RPBE": 2.57}], "agreement": {"margin": 0.05, "all methods": {"on_each_member's_sign": {"agree": 3, "disagree": 0}, "on_each_pair's_order": {"agree": 3, "disagree": 0}}, "PBEsol against r²SCAN+rVV10": {"on_each_member's_sign": {"agree": 3, "disagree": 0}, "on_each_pair's_order": {"agree": 3, "disagree": 0}, "mean_difference": -0.323, "mean_absolute_difference_as_percent_of_the_mean_size": 10.5, "mean_absolute_difference_in_changes_between_members_as_percent_of_their_mean_size": 8.3}, "LDA against r²SCAN+rVV10": {"on_each_member's_sign": {"agree": 3, "disagree": 0}, "on_each_pair's_order": {"agree": 3, "disagree": 0}, "mean_difference": -0.377, "mean_absolute_difference_as_percent_of_the_mean_size": 12.2, "mean_absolute_difference_in_changes_between_members_as_percent_of_their_mean_size": 16.7}, "RPBE against r²SCAN+rVV10": {"on_each_member's_sign": {"agree": 3, "disagree": 0}, "on_each_pair's_order": {"agree": 3, "disagree": 0}, "mean_difference": -0.233, "mean_absolute_difference_as_percent_of_the_mean_size": 7.6, "mean_absolute_difference_in_changes_between_members_as_percent_of_their_mean_size": 11.7}}}, {"quantity": "the electron barrier at the top electrode, with the polarisation pointing away from it, with HSE06's band edges, in eV", "methods_and_checks": ["Each is a shorted, periodic stack at 0 K, relaxed in r²SCAN+rVV10 in VASP from one domain, with interfaces that the learned potential PET-MAD proposed. The other methods are single points on that structure. The electrodes are strained onto the film, by amounts and in cells that can differ between members. An alloy is one ordered arrangement. A stack with an electrode of pure Fe, Co or Ni has collinear spin, and any other has no spin, even if it's magnetic. A barrier is the distance from the Fermi level to the film's band edge, extrapolated to its outermost cations along the straight line of the electrostatic potential at its middle's atoms, whose slope is the field. In a polar (001) fluorite that line is fitted with a tail from each face, which falls to 31% a plane, so its field is the one that the middle would have without the faces' distortions. The values with HSE06's edges are r²SCAN+rVV10's, moved by HSE06's shift of the edge in the film's bulk, so for one bulk their changes are r²SCAN+rVV10's own. These ideal interfaces miss our marks against measured ones, which are rough, oxidised and full of defects. Our 52 barriers with HSE06's edges are a mean of 0.6 eV (28%) off, counting three that we couldn't calculate as wholly wrong, and their changes between electrodes 0.47 eV (94%), with 71% of signs right. In GaN the Fermi level always came out too near the valence band, by up to 1.2 eV. In our own tests, HSE06 in the whole stack differed from its edges alone by a mean of 0.15 eV, and by up to 0.7 (25%). An electrode twice as thick moved two stacks' barriers by up to 0.07 eV (3%), and Quantum ESPRESSO matched VASP's PBEsol barriers to a mean of 0.01 eV (under 1%). Faces of nearly the same energy can have very different barriers, and the search can miss a lower one. Between HfO₂, Hf₀.₅Zr₀.₅O₂ and ZrO₂ on one electrode, beyond the usual shift between those films, 30% of the barriers differed by over 0.25 eV (14% of their mean), and the worst by 2.5 eV, which can reverse the change on switching. So such a difference may come from the face that was found, and not from the film or electrode."], "members": [{"member": "HfO₂", "note": "Its cell has 26 Å², with an electrode strained by up to 6%.", "HSE06's edges on r²SCAN+rVV10's line-up": 2.19}, {"member": "Hf₀.₅Zr₀.₅O₂", "note": "Its cell has 26 Å², with an electrode strained by up to 5%. The film is reconstructed at the face that the polarisation points towards, which can move a barrier by several tenths of an eV.", "HSE06's edges on r²SCAN+rVV10's line-up": 1.85}, {"member": "ZrO₂", "note": "Its cell has 27 Å², with an electrode strained by up to 5%. The film is reconstructed at the face that the polarisation points towards, which can move a barrier by several tenths of an eV.", "HSE06's edges on r²SCAN+rVV10's line-up": 1.71}]}, {"quantity": "the electron barrier at the top electrode, with the polarisation pointing away from it, in eV", "methods_and_checks": ["Each is a shorted, periodic stack at 0 K, relaxed in r²SCAN+rVV10 in VASP from one domain, with interfaces that the learned potential PET-MAD proposed. The other methods are single points on that structure. The electrodes are strained onto the film, by amounts and in cells that can differ between members. An alloy is one ordered arrangement. A stack with an electrode of pure Fe, Co or Ni has collinear spin, and any other has no spin, even if it's magnetic. A barrier is the distance from the Fermi level to the film's band edge, extrapolated to its outermost cations along the straight line of the electrostatic potential at its middle's atoms, whose slope is the field. In a polar (001) fluorite that line is fitted with a tail from each face, which falls to 31% a plane, so its field is the one that the middle would have without the faces' distortions. These ideal interfaces miss our marks against measured ones, which are rough, oxidised and full of defects. Our 52 barriers with HSE06's edges are a mean of 0.6 eV (28%) off, counting three that we couldn't calculate as wholly wrong, and their changes between electrodes 0.47 eV (94%), with 71% of signs right. In GaN the Fermi level always came out too near the valence band, by up to 1.2 eV. In our own tests, HSE06 in the whole stack differed from its edges alone by a mean of 0.15 eV, and by up to 0.7 (25%). An electrode twice as thick moved two stacks' barriers by up to 0.07 eV (3%), and Quantum ESPRESSO matched VASP's PBEsol barriers to a mean of 0.01 eV (under 1%). Faces of nearly the same energy can have very different barriers, and the search can miss a lower one. Between HfO₂, Hf₀.₅Zr₀.₅O₂ and ZrO₂ on one electrode, beyond the usual shift between those films, 30% of the barriers differed by over 0.25 eV (14% of their mean), and the worst by 2.5 eV, which can reverse the change on switching. So such a difference may come from the face that was found, and not from the film or electrode."], "members": [{"member": "HfO₂", "note": "Its cell has 26 Å², with an electrode strained by up to 6%.", "r²SCAN+rVV10": 1.77, "PBEsol": 1.56, "LDA": 1.49, "RPBE": 1.68}, {"member": "Hf₀.₅Zr₀.₅O₂", "note": "Its cell has 26 Å², with an electrode strained by up to 5%. The film is reconstructed at the face that the polarisation points towards, which can move a barrier by several tenths of an eV.", "r²SCAN+rVV10": 1.43, "PBEsol": 1.23, "LDA": 1.2, "RPBE": 1.26}, {"member": "ZrO₂", "note": "Its cell has 27 Å², with an electrode strained by up to 5%. The film is reconstructed at the face that the polarisation points towards, which can move a barrier by several tenths of an eV.", "r²SCAN+rVV10": 1.3, "PBEsol": 1.11, "LDA": 1.08, "RPBE": 1.13}], "agreement": {"margin": 0.05, "all methods": {"on_each_member's_sign": {"agree": 3, "disagree": 0}, "on_each_pair's_order": {"agree": 3, "disagree": 0}}, "PBEsol against r²SCAN+rVV10": {"on_each_member's_sign": {"agree": 3, "disagree": 0}, "on_each_pair's_order": {"agree": 3, "disagree": 0}, "mean_difference": -0.2, "mean_absolute_difference_as_percent_of_the_mean_size": 13.3, "mean_absolute_difference_in_changes_between_members_as_percent_of_their_mean_size": 4.3}, "LDA against r²SCAN+rVV10": {"on_each_member's_sign": {"agree": 3, "disagree": 0}, "on_each_pair's_order": {"agree": 3, "disagree": 0}, "mean_difference": -0.243, "mean_absolute_difference_as_percent_of_the_mean_size": 16.2, "mean_absolute_difference_in_changes_between_members_as_percent_of_their_mean_size": 12.8}, "RPBE against r²SCAN+rVV10": {"on_each_member's_sign": {"agree": 3, "disagree": 0}, "on_each_pair's_order": {"agree": 3, "disagree": 0}, "mean_difference": -0.143, "mean_absolute_difference_as_percent_of_the_mean_size": 9.6, "mean_absolute_difference_in_changes_between_members_as_percent_of_their_mean_size": 17.0}}}, {"quantity": "the upward polarisation in the film's middle, as a share of the bulk's at the same strain, after relaxing from the upward state", "methods_and_checks": ["Each is a shorted, periodic stack at 0 K, relaxed in r²SCAN+rVV10 in VASP from one domain, with interfaces that the learned potential PET-MAD proposed. The other methods are single points on that structure. The electrodes are strained onto the film, by amounts and in cells that can differ between members. An alloy is one ordered arrangement. A stack with an electrode of pure Fe, Co or Ni has collinear spin, and any other has no spin, even if it's magnetic. The barriers' changes on switching also miss our mark. Eight are a mean of 0.7 eV (130%) from measured ones, which is worse than guessing no change. SrRuO₃'s screening length on BaTiO₃ is 2.1 and 3.4 times two measured ones. An electrode twice as thick moved two stacks' changes by 0.05 eV (14 and 10%). Faces of nearly the same energy can have very different barriers, and the search can miss a lower one. Between HfO₂, Hf₀.₅Zr₀.₅O₂ and ZrO₂ on one electrode, beyond the usual shift between those films, 30% of the barriers differed by over 0.25 eV (14% of their mean), and the worst by 2.5 eV, which can reverse the change on switching. So such a difference may come from the face that was found, and not from the film or electrode."], "members": [{"member": "HfO₂", "note": "Its cell has 26 Å², with an electrode strained by up to 6%.", "r²SCAN+rVV10": 1.23}, {"member": "Hf₀.₅Zr₀.₅O₂", "note": "Its cell has 26 Å², with an electrode strained by up to 5%. The film is reconstructed at the face that the polarisation points towards, which can move a barrier by several tenths of an eV.", "r²SCAN+rVV10": 1.25}, {"member": "ZrO₂", "note": "Its cell has 27 Å², with an electrode strained by up to 5%. The film is reconstructed at the face that the polarisation points towards, which can move a barrier by several tenths of an eV.", "r²SCAN+rVV10": 1.29}]}, {"quantity": "the top electrode's electron barrier with the polarisation pointing away from it, less that with it pointing towards it, in eV", "methods_and_checks": ["Each is a shorted, periodic stack at 0 K, relaxed in r²SCAN+rVV10 in VASP from one domain, with interfaces that the learned potential PET-MAD proposed. The other methods are single points on that structure. The electrodes are strained onto the film, by amounts and in cells that can differ between members. An alloy is one ordered arrangement. A stack with an electrode of pure Fe, Co or Ni has collinear spin, and any other has no spin, even if it's magnetic. A barrier is the distance from the Fermi level to the film's band edge, extrapolated to its outermost cations along the straight line of the electrostatic potential at its middle's atoms, whose slope is the field. In a polar (001) fluorite that line is fitted with a tail from each face, which falls to 31% a plane, so its field is the one that the middle would have without the faces' distortions. A cubic electrode on a perovskite starts from one registry in both polarities, and otherwise each polarity has its own lowest interfaces. A change in their bonding can outweigh the imperfect screening, and reverse the sign. The barriers' changes on switching also miss our mark. Eight are a mean of 0.7 eV (130%) from measured ones, which is worse than guessing no change. SrRuO₃'s screening length on BaTiO₃ is 2.1 and 3.4 times two measured ones. An electrode twice as thick moved two stacks' changes by 0.05 eV (14 and 10%). Faces of nearly the same energy can have very different barriers, and the search can miss a lower one. Between HfO₂, Hf₀.₅Zr₀.₅O₂ and ZrO₂ on one electrode, beyond the usual shift between those films, 30% of the barriers differed by over 0.25 eV (14% of their mean), and the worst by 2.5 eV, which can reverse the change on switching. So such a difference may come from the face that was found, and not from the film or electrode."], "members": [{"member": "HfO₂", "note": "Its cell has 26 Å², with an electrode strained by up to 6%.", "r²SCAN+rVV10": -1.65, "PBEsol": -1.51, "LDA": -1.5, "RPBE": -1.55}, {"member": "Hf₀.₅Zr₀.₅O₂", "note": "Its cell has 26 Å², with an electrode strained by up to 5%. The film is reconstructed at the face that the polarisation points towards, which can move a barrier by several tenths of an eV.", "r²SCAN+rVV10": -1.59, "PBEsol": -1.46, "LDA": -1.45, "RPBE": -1.5}, {"member": "ZrO₂", "note": "Its cell has 27 Å², with an electrode strained by up to 5%. The film is reconstructed at the face that the polarisation points towards, which can move a barrier by several tenths of an eV.", "r²SCAN+rVV10": -1.52, "PBEsol": -1.41, "LDA": -1.41, "RPBE": -1.44}], "agreement": {"margin": 0.05, "all methods": {"on_each_member's_sign": {"agree": 3, "disagree": 0}, "on_each_pair's_order": {"agree": 1, "disagree": 0, "too_close_to_tell": 2}}, "PBEsol against r²SCAN+rVV10": {"on_each_member's_sign": {"agree": 3, "disagree": 0}, "on_each_pair's_order": {"agree": 1, "disagree": 0, "too_close_to_tell": 2}, "mean_difference": 0.127, "mean_absolute_difference_as_percent_of_the_mean_size": 8.0, "mean_absolute_difference_in_changes_between_members_as_percent_of_their_mean_size": 23.1}, "LDA against r²SCAN+rVV10": {"on_each_member's_sign": {"agree": 3, "disagree": 0}, "on_each_pair's_order": {"agree": 1, "disagree": 0, "too_close_to_tell": 2}, "mean_difference": 0.133, "mean_absolute_difference_as_percent_of_the_mean_size": 8.4, "mean_absolute_difference_in_changes_between_members_as_percent_of_their_mean_size": 30.8}, "RPBE against r²SCAN+rVV10": {"on_each_member's_sign": {"agree": 3, "disagree": 0}, "on_each_pair's_order": {"agree": 2, "disagree": 0, "too_close_to_tell": 1}, "mean_difference": 0.09, "mean_absolute_difference_as_percent_of_the_mean_size": 5.7, "mean_absolute_difference_in_changes_between_members_as_percent_of_their_mean_size": 15.4}}}, {"quantity": "the top electrode's effective screening length, in Å", "methods_and_checks": ["Each is a shorted, periodic stack at 0 K, relaxed in r²SCAN+rVV10 in VASP from one domain, with interfaces that the learned potential PET-MAD proposed. The other methods are single points on that structure. The electrodes are strained onto the film, by amounts and in cells that can differ between members. An alloy is one ordered arrangement. A stack with an electrode of pure Fe, Co or Ni has collinear spin, and any other has no spin, even if it's magnetic. A barrier is the distance from the Fermi level to the film's band edge, extrapolated to its outermost cations along the straight line of the electrostatic potential at its middle's atoms, whose slope is the field. In a polar (001) fluorite that line is fitted with a tail from each face, which falls to 31% a plane, so its field is the one that the middle would have without the faces' distortions. The effective screening length is ε₀ times the barrier's change on switching, over the displacement field's. A cubic electrode on a perovskite starts from one registry in both polarities, and otherwise each polarity has its own lowest interfaces. A change in their bonding can outweigh the imperfect screening, and reverse the sign. The barriers' changes on switching also miss our mark. Eight are a mean of 0.7 eV (130%) from measured ones, which is worse than guessing no change. SrRuO₃'s screening length on BaTiO₃ is 2.1 and 3.4 times two measured ones. An electrode twice as thick moved two stacks' changes by 0.05 eV (14 and 10%). Faces of nearly the same energy can have very different barriers, and the search can miss a lower one. Between HfO₂, Hf₀.₅Zr₀.₅O₂ and ZrO₂ on one electrode, beyond the usual shift between those films, 30% of the barriers differed by over 0.25 eV (14% of their mean), and the worst by 2.5 eV, which can reverse the change on switching. So such a difference may come from the face that was found, and not from the film or electrode."], "members": [{"member": "HfO₂", "note": "Its cell has 26 Å², with an electrode strained by up to 6%.", "r²SCAN+rVV10": -0.102}, {"member": "Hf₀.₅Zr₀.₅O₂", "note": "Its cell has 26 Å², with an electrode strained by up to 5%. The film is reconstructed at the face that the polarisation points towards, which can move a barrier by several tenths of an eV.", "r²SCAN+rVV10": -0.097}, {"member": "ZrO₂", "note": "Its cell has 27 Å², with an electrode strained by up to 5%. The film is reconstructed at the face that the polarisation points towards, which can move a barrier by several tenths of an eV.", "r²SCAN+rVV10": -0.091}]}, {"quantity": "the field along the polarisation, in MV/cm", "methods_and_checks": ["Each is a shorted, periodic stack at 0 K, relaxed in r²SCAN+rVV10 in VASP from one domain, with interfaces that the learned potential PET-MAD proposed. The other methods are single points on that structure. The electrodes are strained onto the film, by amounts and in cells that can differ between members. An alloy is one ordered arrangement. A stack with an electrode of pure Fe, Co or Ni has collinear spin, and any other has no spin, even if it's magnetic. A barrier is the distance from the Fermi level to the film's band edge, extrapolated to its outermost cations along the straight line of the electrostatic potential at its middle's atoms, whose slope is the field. In a polar (001) fluorite that line is fitted with a tail from each face, which falls to 31% a plane, so its field is the one that the middle would have without the faces' distortions. A cubic electrode on a perovskite starts from one registry in both polarities, and otherwise each polarity has its own lowest interfaces. A change in their bonding can outweigh the imperfect screening, and reverse the sign. The barriers' changes on switching also miss our mark. Eight are a mean of 0.7 eV (130%) from measured ones, which is worse than guessing no change. SrRuO₃'s screening length on BaTiO₃ is 2.1 and 3.4 times two measured ones. An electrode twice as thick moved two stacks' changes by 0.05 eV (14 and 10%). Faces of nearly the same energy can have very different barriers, and the search can miss a lower one. Between HfO₂, Hf₀.₅Zr₀.₅O₂ and ZrO₂ on one electrode, beyond the usual shift between those films, 30% of the barriers differed by over 0.25 eV (14% of their mean), and the worst by 2.5 eV, which can reverse the change on switching. So such a difference may come from the face that was found, and not from the film or electrode."], "members": [{"member": "HfO₂", "note": "Its cell has 26 Å², with an electrode strained by up to 6%.", "r²SCAN+rVV10": 9.51, "PBEsol": 8.73, "LDA": 8.65, "RPBE": 8.92}, {"member": "Hf₀.₅Zr₀.₅O₂", "note": "Its cell has 26 Å², with an electrode strained by up to 5%. The film is reconstructed at the face that the polarisation points towards, which can move a barrier by several tenths of an eV.", "r²SCAN+rVV10": 9.13, "PBEsol": 8.41, "LDA": 8.32, "RPBE": 8.61}, {"member": "ZrO₂", "note": "Its cell has 27 Å², with an electrode strained by up to 5%. The film is reconstructed at the face that the polarisation points towards, which can move a barrier by several tenths of an eV.", "r²SCAN+rVV10": 8.71, "PBEsol": 8.07, "LDA": 8.07, "RPBE": 8.26}], "agreement": {"margin": 0.3, "all methods": {"on_each_member's_sign": {"agree": 3, "disagree": 0}, "on_each_pair's_order": {"agree": 2, "disagree": 0, "too_close_to_tell": 1}}, "PBEsol against r²SCAN+rVV10": {"on_each_member's_sign": {"agree": 3, "disagree": 0}, "on_each_pair's_order": {"agree": 3, "disagree": 0}, "mean_difference": -0.713, "mean_absolute_difference_as_percent_of_the_mean_size": 7.8, "mean_absolute_difference_in_changes_between_members_as_percent_of_their_mean_size": 17.5}, "LDA against r²SCAN+rVV10": {"on_each_member's_sign": {"agree": 3, "disagree": 0}, "on_each_pair's_order": {"agree": 2, "disagree": 0, "too_close_to_tell": 1}, "mean_difference": -0.77, "mean_absolute_difference_as_percent_of_the_mean_size": 8.4, "mean_absolute_difference_in_changes_between_members_as_percent_of_their_mean_size": 27.5}, "RPBE against r²SCAN+rVV10": {"on_each_member's_sign": {"agree": 3, "disagree": 0}, "on_each_pair's_order": {"agree": 3, "disagree": 0}, "mean_difference": -0.52, "mean_absolute_difference_as_percent_of_the_mean_size": 5.7, "mean_absolute_difference_in_changes_between_members_as_percent_of_their_mean_size": 17.5}}}, {"quantity": "the electron barrier with the polarisation pointing away from the electrode, where HSE06 was also run in the whole stack, in eV", "methods_and_checks": ["Each is a shorted, periodic stack at 0 K, relaxed in r²SCAN+rVV10 in VASP from one domain, with interfaces that the learned potential PET-MAD proposed. The other methods are single points on that structure. The electrodes are strained onto the film, by amounts and in cells that can differ between members. An alloy is one ordered arrangement. A stack with an electrode of pure Fe, Co or Ni has collinear spin, and any other has no spin, even if it's magnetic. A barrier is the distance from the Fermi level to the film's band edge, extrapolated to its outermost cations along the straight line of the electrostatic potential at its middle's atoms, whose slope is the field. In a polar (001) fluorite that line is fitted with a tail from each face, which falls to 31% a plane, so its field is the one that the middle would have without the faces' distortions. The values with HSE06's edges are r²SCAN+rVV10's, moved by HSE06's shift of the edge in the film's bulk, so for one bulk their changes are r²SCAN+rVV10's own. These ideal interfaces miss our marks against measured ones, which are rough, oxidised and full of defects. Our 52 barriers with HSE06's edges are a mean of 0.6 eV (28%) off, counting three that we couldn't calculate as wholly wrong, and their changes between electrodes 0.47 eV (94%), with 71% of signs right. In GaN the Fermi level always came out too near the valence band, by up to 1.2 eV. In our own tests, HSE06 in the whole stack differed from its edges alone by a mean of 0.15 eV, and by up to 0.7 (25%). An electrode twice as thick moved two stacks' barriers by up to 0.07 eV (3%), and Quantum ESPRESSO matched VASP's PBEsol barriers to a mean of 0.01 eV (under 1%). Faces of nearly the same energy can have very different barriers, and the search can miss a lower one. Between HfO₂, Hf₀.₅Zr₀.₅O₂ and ZrO₂ on one electrode, beyond the usual shift between those films, 30% of the barriers differed by over 0.25 eV (14% of their mean), and the worst by 2.5 eV, which can reverse the change on switching. So such a difference may come from the face that was found, and not from the film or electrode."], "members": [{"member": "HfO₂", "note": "Its cell has 26 Å², with an electrode strained by up to 6%. It has doubts on the k-mesh.", "HSE06's edges on r²SCAN+rVV10's line-up": 2.19, "HSE06 in the whole stack": 2.22}, {"member": "Hf₀.₅Zr₀.₅O₂", "note": "Its cell has 26 Å², with an electrode strained by up to 5%. The film is reconstructed at the face that the polarisation points towards, which can move a barrier by several tenths of an eV. It has doubts on the k-mesh.", "HSE06's edges on r²SCAN+rVV10's line-up": 1.85, "HSE06 in the whole stack": 1.89}, {"member": "ZrO₂", "note": "Its cell has 27 Å², with an electrode strained by up to 5%. The film is reconstructed at the face that the polarisation points towards, which can move a barrier by several tenths of an eV. It has doubts on the k-mesh.", "HSE06's edges on r²SCAN+rVV10's line-up": 1.71, "HSE06 in the whole stack": 1.69}], "agreement": {"margin": 0.05, "HSE06 in the whole stack against HSE06's edges on r²SCAN+rVV10's line-up": {"on_each_member's_sign": {"agree": 3, "disagree": 0}, "on_each_pair's_order": {"agree": 3, "disagree": 0}, "mean_difference": 0.0167, "mean_absolute_difference_as_percent_of_the_mean_size": 1.6, "mean_absolute_difference_in_changes_between_members_as_percent_of_their_mean_size": 12.5}}}, {"quantity": "the electron barrier with the polarisation pointing towards the electrode, where HSE06 was also run in the whole stack, in eV", "methods_and_checks": ["Each is a shorted, periodic stack at 0 K, relaxed in r²SCAN+rVV10 in VASP from one domain, with interfaces that the learned potential PET-MAD proposed. The other methods are single points on that structure. The electrodes are strained onto the film, by amounts and in cells that can differ between members. An alloy is one ordered arrangement. A stack with an electrode of pure Fe, Co or Ni has collinear spin, and any other has no spin, even if it's magnetic. A barrier is the distance from the Fermi level to the film's band edge, extrapolated to its outermost cations along the straight line of the electrostatic potential at its middle's atoms, whose slope is the field. In a polar (001) fluorite that line is fitted with a tail from each face, which falls to 31% a plane, so its field is the one that the middle would have without the faces' distortions. The values with HSE06's edges are r²SCAN+rVV10's, moved by HSE06's shift of the edge in the film's bulk, so for one bulk their changes are r²SCAN+rVV10's own. These ideal interfaces miss our marks against measured ones, which are rough, oxidised and full of defects. Our 52 barriers with HSE06's edges are a mean of 0.6 eV (28%) off, counting three that we couldn't calculate as wholly wrong, and their changes between electrodes 0.47 eV (94%), with 71% of signs right. In GaN the Fermi level always came out too near the valence band, by up to 1.2 eV. In our own tests, HSE06 in the whole stack differed from its edges alone by a mean of 0.15 eV, and by up to 0.7 (25%). An electrode twice as thick moved two stacks' barriers by up to 0.07 eV (3%), and Quantum ESPRESSO matched VASP's PBEsol barriers to a mean of 0.01 eV (under 1%). Faces of nearly the same energy can have very different barriers, and the search can miss a lower one. Between HfO₂, Hf₀.₅Zr₀.₅O₂ and ZrO₂ on one electrode, beyond the usual shift between those films, 30% of the barriers differed by over 0.25 eV (14% of their mean), and the worst by 2.5 eV, which can reverse the change on switching. So such a difference may come from the face that was found, and not from the film or electrode."], "members": [{"member": "HfO₂", "note": "Its cell has 26 Å², with an electrode strained by up to 6%. It has doubts on the k-mesh.", "HSE06's edges on r²SCAN+rVV10's line-up": 3.84, "HSE06 in the whole stack": 4.02}, {"member": "Hf₀.₅Zr₀.₅O₂", "note": "Its cell has 26 Å², with an electrode strained by up to 5%. The film is reconstructed at the face that the polarisation points towards, which can move a barrier by several tenths of an eV. It has doubts on the k-mesh.", "HSE06's edges on r²SCAN+rVV10's line-up": 3.44, "HSE06 in the whole stack": 3.61}, {"member": "ZrO₂", "note": "Its cell has 27 Å², with an electrode strained by up to 5%. The film is reconstructed at the face that the polarisation points towards, which can move a barrier by several tenths of an eV. It has doubts on the k-mesh.", "HSE06's edges on r²SCAN+rVV10's line-up": 3.23, "HSE06 in the whole stack": 3.38}], "agreement": {"margin": 0.05, "HSE06 in the whole stack against HSE06's edges on r²SCAN+rVV10's line-up": {"on_each_member's_sign": {"agree": 3, "disagree": 0}, "on_each_pair's_order": {"agree": 3, "disagree": 0}, "mean_difference": 0.167, "mean_absolute_difference_as_percent_of_the_mean_size": 4.8, "mean_absolute_difference_in_changes_between_members_as_percent_of_their_mean_size": 4.9}}}]}